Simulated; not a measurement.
{"formula": "Y2Pd2In", "space_group": "C2/c", "property": "orbital make-up of the electronic states", "method": {"name": "r²SCAN, with Löwdin's projections of the states", "program": "our DFT code", "known_error": "In our tests on 61 crystals, our DFT code and VASP agreed within 0.05 eV on a centre and 1 point on a share nine times in ten, but another choice of orbitals often changes a share by 10 to 60% of itself, and typically moves a centre by 0.1 eV, or by 0.3 for an early metal's d and 0.7 for a metal's p."}, "notes": ["Our DFT code projects the states on free atoms' orbitals, made orthogonal by Löwdin's method, and our own script averages over energy, so counts and shares are approximate.", "A shell's centre is the mean energy of the middle 80% of its filled states, over all its element's atoms, and its marks are the means around their 10% and 90% points. Its count includes its share of the bonds, so a formally empty shell has one too.", "Energies are from the Fermi level, and states are counted down to −12 eV, or −17 for Y 4d, In 5s and In 5p. A shell may have gaps between its marks, so its centre is a mean and needn't be a level. Weight in a distant band can pull a mark far out, and the centre too.", "Densities of states are of both spins, and are converged to about 5%, except beside narrow peaks and in dips. Those at the Fermi level are averaged over about 0.1 eV, so beside a steep edge they take in its tail.", "The rest of the states lies in shells that aren't named, such as most elements' outer s, or in no orbital, as between the atoms. Most metals' empty p shells aren't projected on, so their neighbours' counts and shares take in part of that weight.", "The d shell of Y is wide enough to take in part of the neighbours' states, so its weight in the filled states and at the Fermi level can be too high.", "These states are calculated without spin–orbit coupling, which would split In 5p."], "caution": "The crystal's structure or ground state is in some doubt; see the notes after the results.", "values": {"filled_shells": {"Y 4d": {"electrons_per_atom": 1.9, "centre_eV": -2.26, "lower_mark_eV": -5.0, "upper_mark_eV": -0.3}, "Pd 4d": {"electrons_per_atom": 9.3, "centre_eV": -3.42, "lower_mark_eV": -4.4, "upper_mark_eV": -2.2}, "In 5s": {"electrons_per_atom": 1.2, "centre_eV": -6.08, "lower_mark_eV": -7.3, "upper_mark_eV": -2.0}, "In 5p": {"electrons_per_atom": 2.5, "centre_eV": -2.32, "lower_mark_eV": -4.6, "upper_mark_eV": -0.3}}, "states_at_the_fermi_level_per_eV_per_atom": 0.55, "mean_states_per_eV_per_atom_in_ranges_from_the_fermi_level": {"−1.5 to 0 eV": 0.52, "−0.3 to 0 eV": 0.59, "0 to 0.3 eV": 0.53, "0 to 1.5 eV": 0.77}, "shares_at_the_fermi_level_percent": {"Y 4d": 48, "In 5p": 26, "Pd 4d": 14, "In 5s": 1, "the rest": 12}, "states_at_the_fermi_level_per_eV_per_atom_of_its_element": {"Y 4d": 0.66, "Pd 4d": 0.19, "In 5s": 0.021, "In 5p": 0.73}}, "structure": {"cell": {"a": 10.058, "b": 5.531, "c": 8.236, "beta": 106.05}, "sites": [["Y", "8f", 0.1495, 0.1633, 0.149], ["Pd", "8f", 0.1333, 0.3605, 0.4989], ["In", "4e", 0, 0.6868, 0.25]], "relaxed_in": "r²SCAN", "starting_structure": "a calculated one from the Alexandria database"}, "ground_state": {"method": "r²SCAN", "program": "our DFT code", "energy_above_hull_meV_per_atom": 53, "magnetic_order": "none"}, "notes_on_the_results": {"notes": ["Within 1.5 eV of the Fermi level the density of states, per eV and atom and averaged over about 0.1 eV, is highest (1.00) at +0.75 eV. Within 1.5 eV of the Fermi level it is lowest (0.35) at the lower end of that range.", "The remaining notes are on the crystal's structure and ground state.", "The crystal lies 53 meV per atom above another structure of this formula, one from the Materials Project in space group P4/mbm."]}, "run_times": {"this_property": ["Our DFT code, r²SCAN single point with density of states (10 atoms, 320 k-points, 1,764-point k-mesh for the density of states): 71 s on 16 vCPUs (Intel Xeon)."]}}